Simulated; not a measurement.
{"material": "A free film of polar orthorhombic (Pca2₁) HfO2 with (101) faces, 12 layers of cations thick, at its crystal's own lattice, with 1 × (OH⁻ added on the polarisation's positive face and H⁺ added on its negative one) in the cell", "series": ["A free film of polar orthorhombic (Pca2₁) HfO2 with (101) faces, at its crystal's own lattice, with 1 × (OH⁻ added on the polarisation's positive face and H⁺ added on its negative one) in the cell. What changes is the thickness.", "A free film of polar orthorhombic (Pca2₁) HfO2 with (101) faces, 12 layers of cations thick, at its crystal's own lattice. What changes is what cancels the polarisation's bound charge.", "A free film of a compound in the phase polar orthorhombic (Pca2₁) with (101) faces, 12 layers of cations thick, at its crystal's own lattice, with 1 × (OH⁻ added on the polarisation's positive face and H⁺ added on its negative one) in the cell. What changes is the compound."], "method": "Plane-wave PAW DFT in VASP 6.6.1, with static nuclei and a 600 eV cutoff, on a neutral periodic film of Hf24O49H2 with 14 Å of vacuum and a dipole correction. It was cut from the crystal's r²SCAN+rVV10 structure (indexed on a cell of 5.225, 5.015 and 5.038 Å at 90.0°, 90.0° and 90.0°), with a face of 5.015 × 7.258 Å at 90.0°. Energies are on a 2×1 k-mesh that is shifted off Γ. Levels are on a 2×2 one with Γ, which can miss a band's edge, and so are HSE06's energies, as differences from r²SCAN+rVV10's. One-shot HSE06 is HSE06's energy and levels on r²SCAN+rVV10's orbitals, without self-consistency. There is no vibrational energy, substrate or electrode. The learned potential PET-MAD, with an electrostatic term of ours, relaxed 792 arrangements of a face on 1 cut of the crystal, with the inside held, and then 37 whole films. It also relaxed 1 start made from the forms that like films take at another thickness or strain, in a smaller cell or in a like compound. With steps from PET-MAD, r²SCAN+rVV10 relaxed 2 structures, and this is the lowest that keeps the phase. The others ended +0.19 eV from it. No larger cell was searched, and no other phase unless this film or a like one fell into it. Every atom was free, with no symmetry. The other functionals' values are single points on that structure and on its crystal's. By our own marks, a film keeps its phase if at most a twentieth of its middle layers' bonds break, as few are new, and as vectors they lie within 0.35 Å of the crystal's on average. A bond that moves by over 1.2 Å counts as broken.", "known_errors": ["We have no measured energy for this sort of ending.", "The crystals' ionisation energies in HSE06, one-shot or self-consistent, against 9 from photoemission on oxides and GaN: 7% off on average (our mark is 10%), and 3 are too large in size; the changes between them are 71% off (mark 50%), and 24 of 27 go the right way. This missed our marks.", "A search with twice the effort, from another seed, found a lower form, by over 0.02 J/m², in 3 of 34 films with an ending or moved ions that keep their phase. The largest gain was 0.09 J/m², or 8% of their mean surface energy.", "The records give the forms so found, but a film with no such start may have missed as much.", "With hydrogen on the faces, the levels depend on which of several nearly tied arrangements is lowest. In 33 of our first 94 watered films with several forms, those within 0.1 eV of each other differed by over 0.5 eV in the vacuum's step, and by up to 1.9 eV, or 30% of an ionisation energy.", "In PBEsol, Quantum ESPRESSO's energies for each area differ from VASP's by 1.1% on average, in 82 of our bare films.", "On average over the 348 of our bare HfO2 films that had both, one-shot HSE06 differs from self-consistent HSE06 by 0.3% in the energy for each area, +0.05 eV (+0.6%) in the ionisation energy and +0.13 eV (+2.5%) in the gap.", "Another code, our DFT code, with its own PAW files, puts the polar, antipolar and tetragonal crystals' r²SCAN+rVV10 energies over the monoclinic's within 2.1 meV per cation of VASP's, and within 3.5%."], "doubts": ["Some of these results are doubtful; see the notes after them."], "thickness_at_the_crystal's_density_nm": 2.18, "r²SCAN+rVV10_phase": "Of the 81 bonds that its middle has as cut, it has broken 0, and it has made 0 new. As vectors they lie 0.03 Å from the crystal's. The coordination there is 6.8. So it keeps its phase.", "energies": {"about": "The film's energy over that of its crystal and the gases, for the area of its two faces, so it's their mean. The cell takes up 1 H2O, as free molecules at 0 K.", "surface_energy_J_per_m2": {"r²SCAN+rVV10": 1.553, "r²SCAN": 1.337, "PBEsol": 1.249, "LDA": 1.41, "one-shot HSE06": 1.255, "spread_as_percent_of_the_main_value": 20}, "the_compound's_usual_phase": "monoclinic (P2₁/c)", "the_film's_energy_over_that_phase's_crystal_and_the_gases_meV_per_cation": {"r²SCAN+rVV10": 338.8, "r²SCAN": 314.7, "PBEsol": 296.5, "LDA": 315.5, "one-shot HSE06": 309.5}, "its_own_crystal's_part_of_that_meV_per_cation": {"r²SCAN+rVV10": 44.8, "r²SCAN": 61.7, "PBEsol": 60.0, "LDA": 48.6, "one-shot HSE06": 71.9}, "energy_of_the_change_from_the_bare_film_eV": {"for": "each pair of charges", "r²SCAN+rVV10": -4.387, "r²SCAN": -4.071, "PBEsol": -3.91, "LDA": -4.325, "one-shot HSE06": -3.622, "methods_agree_on_the_sign": "yes"}}, "r²SCAN+rVV10_stress": {"about": "The film's stress beyond its crystal's, as the mean of its two faces. It's positive where a face would shrink, and x is along the cell's first axis.", "surface_stress_N_per_m": {"xx": 0.48, "yy": 5.68, "xy": -1.51}}, "r²SCAN+rVV10_polarisation": {"the_crystal's_bound_charge_by_formal_charges": "0.91 e on each face of the cell (40 μC/cm²), positive on the bottom", "opposite_charge_of_the_moved_ions_e": 1, "cations'_mean_shift_against_the_anions_along_x_y_and_the_normal_A": {"in_the_crystal": [0.0, -0.199, -0.207], "in_the_film's_middle": [-0.001, -0.205, -0.224]}, "about_that_shift": "The film's is the crystal's, plus the mean change in each middle cation's offset from the centre of the 8 anions that are its nearest in the unstrained crystal.", "that_shift_in_the_middle_along_the_crystal's_as_percent_of_it": 106}, "levels_eV": {"the_top's_vacuum_over_the_bottom's": {"r²SCAN+rVV10": -0.39, "r²SCAN": -0.4, "PBEsol": -0.34, "LDA": -0.29}, "about_the_edges": "Against the vacuum beside each face. The film's own edges are its last filled and first empty levels, wherever in the film they lie. The crystal's edges are those of the bulk, placed by the mean potential at the middle layers' cations, so they leave out surface states and confinement.", "the_film's_own_edges": {"r²SCAN+rVV10": {"top": {"ionisation_energy": 5.92, "electron_affinity": 1.64}, "bottom": {"ionisation_energy": 6.32, "electron_affinity": 2.04}, "gap": 4.27}, "one-shot HSE06": {"top": {"ionisation_energy": 6.66, "electron_affinity": 1.39}, "bottom": {"ionisation_energy": 7.06, "electron_affinity": 1.79}, "gap": 5.27}}, "the_crystal's_edges": {"r²SCAN+rVV10": {"top": {"ionisation_energy": 5.98, "electron_affinity": 1.07}, "bottom": {"ionisation_energy": 6.38, "electron_affinity": 1.47}, "gap": 4.91}, "one-shot HSE06": {"top": {"ionisation_energy": 6.73, "electron_affinity": 0.58}, "bottom": {"ionisation_energy": 7.14, "electron_affinity": 0.98}, "gap": 6.15}}, "change_in_the_crystal's_ionisation_energy_from_the_bare_film_as_the_faces'_mean": {"r²SCAN+rVV10": -0.56, "one-shot HSE06": -0.56, "methods_agree_on_the_sign": "yes"}}, "r²SCAN+rVV10_structure": {"about": "Coordinations are Hoppe's effective ones, with their weighted bond lengths. An anion's charge is Bader's, with its hydrogens'. A face's anions are those down to 1.2 Å under its outer layer of cations.", "space_group_within_0.05_A": "P1", "its_cut_leaves_two_like_faces": false, "the_crystal": {"coordination": 6.8, "bond_A": 2.131, "bader_charge_e": 2.66, "anions": ["4 O on 3 cations at 2.10 Å, -1.32 e", "4 O on 4 cations at 2.17 Å, -1.34 e"]}, "layers_of_cations_from_the_top": {"coordination": [5.1, 6.5, 6.8, 6.8, 6.8, 6.8, 6.8, 6.8, 6.7, 6.8, 6.8, 5.3], "bond_A": [2.065, 2.123, 2.13, 2.131, 2.13, 2.131, 2.131, 2.132, 2.133, 2.141, 2.159, 2.071], "bader_charge_e": [2.6, 2.66, 2.66, 2.66, 2.66, 2.66, 2.66, 2.66, 2.66, 2.67, 2.65, 2.6]}, "spacings_between_them_A": [1.614, 1.911, 1.786, 1.824, 1.806, 1.814, 1.806, 1.806, 1.822, 1.834, 1.64], "their_changes_from_the_crystal's_percent": [-11.0, 5.4, -1.5, 0.6, -0.4, 0.1, -0.4, -0.4, 0.5, 1.1, -9.5], "each_face's_anions_and_any_foreign_ones_inside": {"top": ["1 O on 2 cations at 1.97 Å, -1.25 e", "3 O on 3 cations at 2.14 Å, -1.32 e", "1 OH on 2 cations at 2.22 Å, -0.70 e"], "bottom": ["1 O on 2 cations at 2.02 Å, -1.28 e", "3 O on 3 cations at 2.16 Å, -1.32 e", "1 OH on 2 cations at 2.20 Å, -0.69 e"]}, "cell_A": [[5.015, 0.0, 0.0], [0.0, 7.258, 0.0], [0.0, 0.0, 36.1]], "fractional_positions": {"H": "0.0927 0.9339 0.8066; 0.8068 0.2058 0.1934", "O": "0.8995 0.9367 0.8050; 0.5709 0.4351 0.7823; 0.0673 0.5663 0.7768; 0.4655 0.9571 0.7757; 0.0665 0.1882 0.7519; 0.4581 0.6936 0.7288; 0.9233 0.8191 0.7276; 0.5313 0.2128 0.7257; 0.9309 0.4534 0.7014; 0.5436 0.9536 0.6791; 0.0725 0.0766 0.6773; 0.4649 0.4696 0.6755; 0.0746 0.7133 0.6510; 0.4586 0.2123 0.6285; 0.9277 0.3371 0.6268; 0.5414 0.7288 0.6257; 0.9258 0.9731 0.6007; 0.5426 0.4719 0.5785; 0.0745 0.5974 0.5767; 0.4587 0.9866 0.5755; 0.0750 0.2322 0.5506; 0.4582 0.7312 0.5282; 0.9258 0.8572 0.5265; 0.5422 0.2455 0.5254; 0.9255 0.4914 0.5005; 0.5421 0.9906 0.4779; 0.0757 0.1177 0.4764; 0.4584 0.5044 0.4753; 0.0751 0.7513 0.4506; 0.4582 0.2503 0.4275; 0.9233 0.3775 0.4260; 0.5401 0.7632 0.4252; 0.9180 0.0124 0.4018; 0.5440 0.5073 0.3773; 0.0801 0.6412 0.3767; 0.4555 0.0250 0.3745; 0.0902 0.2705 0.3524; 0.9161 0.9129 0.3284; 0.4597 0.7735 0.3279; 0.5508 0.2794 0.3216; 0.9140 0.5388 0.3054; 0.0806 0.1953 0.2791; 0.4462 0.5553 0.2758; 0.5467 0.0281 0.2716; 0.1023 0.8362 0.2611; 0.8622 0.5417 0.2335; 0.4008 0.3224 0.2222; 0.8720 0.1505 0.2158; 0.3553 0.8248 0.2016", "Hf": "0.7154 0.1791 0.7755; 0.7373 0.7085 0.7729; 0.2550 0.4429 0.7350; 0.2709 0.9653 0.7240; 0.7307 0.6920 0.6799; 0.7332 0.2309 0.6732; 0.2671 0.9535 0.6303; 0.2700 0.4873 0.6239; 0.7318 0.2119 0.5798; 0.7326 0.7465 0.5733; 0.2680 0.4713 0.5299; 0.2684 0.0059 0.5232; 0.7323 0.7305 0.4798; 0.7319 0.2648 0.4728; 0.2676 0.9911 0.4294; 0.2672 0.5231 0.4231; 0.7346 0.2478 0.3785; 0.7318 0.7849 0.3739; 0.2715 0.5051 0.3304; 0.2722 0.0469 0.3212; 0.7507 0.7681 0.2835; 0.7256 0.3178 0.2664; 0.2512 0.0561 0.2305; 0.2433 0.5976 0.2285"}}, "notes_on_the_results": {"doubts": ["The bare film that its change counts from is only metastable, 0.42 J/m² over one that has left the phase, in r²SCAN+rVV10."]}, "run_times": ["a crystal's r²SCAN+rVV10 relaxation in VASP, with steps from PET-MAD (12 atoms): 430 s on 8 vCPUs (AMD EPYC).", "a search of the faces with the learned potential PET-MAD, 5 runs (72 to 75 atoms): 357 to 1,027 s each on 16 vCPUs (AMD EPYC, Intel Xeon).", "a film's r²SCAN+rVV10 relaxation in VASP, with steps from PET-MAD, 16 runs (72 to 75 atoms): 762 to 8,532 s each on 16 vCPUs (AMD EPYC, Intel Xeon).", "relaxations with the learned potential PET-MAD, 6 runs (72 to 75 atoms): 35 to 187 s each on 8 vCPUs (AMD EPYC, Intel Xeon).", "a film's single points in VASP, in r²SCAN+rVV10, r²SCAN, PBEsol and the LDA, with Bader's charges by critic2, 2 runs (72 to 75 atoms): 1,681 to 1,744 s each on 16 vCPUs (AMD EPYC, Intel Xeon).", "a film's one-shot HSE06 single point in VASP, after one in r²SCAN+rVV10, 2 runs (72 to 75 atoms): 1,562 to 1,691 s each on 16 vCPUs (AMD EPYC).", "a crystal's single points in VASP, in r²SCAN+rVV10, r²SCAN, PBEsol and the LDA, with Bader's charges by critic2, 2 runs (12 atoms): 183 to 257 s each on 8 vCPUs (AMD EPYC).", "a crystal's one-shot HSE06 single point in VASP, after one in r²SCAN+rVV10, 3 runs (12 atoms): 124 to 227 s each on 8 vCPUs (AMD EPYC).", "a crystal's r²SCAN+rVV10 relaxation in VASP, with steps from PET-MAD (12 atoms): 473 s on 16 vCPUs (AMD EPYC).", "a crystal's single points in VASP, in r²SCAN+rVV10, r²SCAN, PBEsol and the LDA, with Bader's charges by critic2 (12 atoms): 176 s on 16 vCPUs (AMD EPYC).", "a film's r²SCAN+rVV10 single point in VASP, as a triplet (72 atoms): 2,502 s on 16 vCPUs (AMD EPYC).", "a molecule's r²SCAN+rVV10 relaxation in VASP, and its single points in the other functionals (3 atoms): 457 s on 16 vCPUs (AMD EPYC)."]}